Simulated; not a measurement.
{"formula": "CrPt6In", "space_group": "P4/mmm", "property": "relaxed structure and formation energy", "method": {"name": "r²SCAN", "program": "our DFT code", "known_error": "On magnetic metals in our tests, it missed measured formation enthalpies by 0.08 eV per atom and volumes by 2% on average. Its competing phases and elements may have used any of our builds. Put on one zero, their energies agreed within 0.13 meV per atom in nine of ten, but about one magnetic run in fifty ended in another state."}, "notes": ["A learned potential took the relaxation's first steps, and DFT finished it. No distortion of lower symmetry was looked for, except any that an order of spins or orbitals brings, so the crystal may be unstable against one.", "The values with spin–orbit coupling rest on a further run, with no atom moved and the spins started along c. All the others leave it out. In our tests on six compounds, our DFT code and VASP differed by 0.01 eV per atom on average in the coupling's effect on the formation energy.", "The hull is built from a list of measured and predicted phases of these elements, in the same method. Most of those were relaxed by a learned potential and then loosely by DFT, which in a few left the potential's cell as it was.", "In our tests the cohesive energies of 22 transition metals missed by 0.4 eV per atom on average, and a compound carries its elements' errors in proportion.", "The states at the Fermi level are averaged over about 0.1 eV.", "A label such as Pt1 counts that element's sites, in the structure's order.", "Our list of phases has no other structure of this formula, so none was compared.", "r²SCAN puts the magnetic metals Cr, Fe and Co too low in energy beside many of their compounds, so one that has been made can seem unstable, most of all where that element is among its competing phases. In our tests, the formation energies of CoSb, Co₂P, Zr₂Co, HfCo₂, FeGe, FeSi and Cr₃Si lay about 0.1 to 0.2 eV per atom above measured ones, but those of Pt's alloys with Cr or Fe (CrPt₃, FePt, FePt₃ and Fe₃Pt) lay about as far below.", "r²SCAN can give a metal moments that are too large, or that the real one lacks, and can choose the wrong order."], "structure": {"cell": {"a": 3.956, "c": 7.922}, "sites": [["Cr", "1a", 0, 0, 0], ["Pt", "1c", 0.5, 0.5, 0], ["Pt", "1d", 0.5, 0.5, 0.5], ["Pt", "4i", 0, 0.5, 0.2394], ["In", "1b", 0, 0, 0.5]], "relaxed_in": "r²SCAN", "before_relaxation": {"source": "a calculated one from the Alexandria database", "space_group": "P4/mmm", "cell": {"a": 3.973, "c": 8.006}, "sites": [["Cr", "1a", 0, 0, 0], ["Pt", "1c", 0.5, 0.5, 0], ["Pt", "1d", 0.5, 0.5, 0.5], ["Pt", "4i", 0, 0.5, 0.2373], ["In", "1b", 0, 0, 0.5]]}}, "values": {"formation_energy_eV_per_atom": -0.377, "energy_above_hull_meV_per_atom": 7, "cohesive_energy_eV_per_atom": 5.37, "band_gap_eV": 0.0, "states_at_fermi_level_per_eV_per_atom": 1.17, "unenhanced_sommerfeld_coefficient_mJ_per_K2_per_mol_of_atoms": 2.75, "density_g_per_cm3": 17.91, "volume_Å3_per_atom": 15.5, "magnetic_order": "ferromagnetic", "kind_of_order_is_decided_in_this_method": true, "net_moment_μB_per_formula_unit": 2.81, "formation_energy_with_spin_orbit_eV_per_atom": -0.354, "band_gap_with_spin_orbit_eV": 0.0, "states_at_fermi_level_with_spin_orbit_per_eV_per_atom": 1.1, "dimensions_of_bonding": 3, "is_polar": false, "nearest_neighbours_Å": {"Cr–Pt": 2.74, "Pt–Pt": 2.74, "Pt–In": 2.8}, "neighbours": {"Cr": "12 Pt (8 at 2.74 and 4 at 2.80 Å) [cuboctahedron]", "Pt1": "8 Pt at 2.74 Å and 4 Cr at 2.80 Å [cuboctahedron]", "Pt2": "4 In at 2.80 Å and 8 Pt at 2.86 Å [cuboctahedron]", "Pt3": "2 Cr at 2.74 Å, 8 Pt (2 at 2.74, 4 at 2.80 and 2 at 2.86 Å) and 2 In at 2.86 Å [cuboctahedron]", "In": "12 Pt (4 at 2.80 and 8 at 2.86 Å) [cuboctahedron]"}, "shortest_distances_of_other_pairs_Å": {"Cr–Cr": 3.96, "In–In": 3.96, "Cr–In": 3.96}, "lowest_mixture_of_other_formulas": [{"formula": "Pt3In", "space_group": "Pm-3m", "share_of_atoms": 0.5, "formation_energy_eV_per_atom": -0.433, "structure_is_from": "the Materials Project"}, {"formula": "CrPt3", "space_group": "Pm-3m", "share_of_atoms": 0.5, "formation_energy_eV_per_atom": -0.334, "structure_is_from": "the Materials Project"}], "energy_above_that_mixture_meV_per_atom": 7}, "notes_on_the_results": {"notes": ["The formation energy is relative to antiferromagnetic bcc Cr, fcc Pt and tetragonal In."]}, "run_times": {"relaxation_and_ground_state": ["The learned potential PET-OMat, first guess at the structure, which DFT may not use (8 atoms): 7 s on 4 vCPUs (AMD EPYC).", "Our DFT code, r²SCAN single point, 9 runs (spin-polarised): from 10 s (8 atoms, 64 k-points) to 46 s (8 atoms, 810 k-points) on 4 vCPUs (Intel Xeon), summing to 4.2 min.", "Our DFT code, r²SCAN single point, 5 runs (spin-polarised): from 8 s (16 atoms, 150 k-points, light settings) to 26 s (32 atoms, 98 k-points, light settings) on 16 vCPUs, summing to 91 s.", "Our DFT code, r²SCAN relaxation, 4 runs (spin-polarised): from 7 s (8 atoms, 294 k-points, 5 steps) to 25 s (8 atoms, 784 k-points, 4 steps) on 16 vCPUs, summing to 62 s.", "Our DFT code, r²SCAN single point with band energies (8 atoms, 784 k-points, bands at 178 k-points, spin-polarised): 17 s on 16 vCPUs (Intel Xeon).", "Our DFT code, r²SCAN single point with density of states (8 atoms, 144 k-points, 1,152-point k-mesh for the density of states, spin-polarised): 18 s on 16 vCPUs (Intel Xeon).", "Our DFT code, r²SCAN+SOC single point with density of states (8 atoms, 144 k-points, 1,152-point k-mesh for the density of states): 15 s on 16 vCPUs (AMD EPYC).", "Together these used 71 vCPU-minutes."]}}